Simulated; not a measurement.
{"property": "core-level binding energies and their shifts (XPS)", "surface": "dried amorphous SiO₂, with strained, exposed Si and 1.4 free OH per nm²", "species": "MeSH (methanethiol), adsorbed whole. Its S is bonded to 1 Si of the surface.", "structure_from": "r²SCAN+rVV10 in our DFT code relaxed it, after a search with a learned potential. It's the lowest structure found in which the adsorbate stays whole, and its reactions, which may lead lower, weren't searched for.", "series": ["Core levels after adsorption of H2S and the thiols, RSH, on dried amorphous SiO₂, with strained, exposed Si and 1.4 free OH per nm², changing the group R", "Core levels after adsorption of MeSH on amorphous SiO₂, changing how the surface is ended"], "slab": "The slab was cut from a glass that the learned potential PET-MAD-S 1.6 quenched from the melt, and that r²SCAN+rVV10 relaxed to zero stress. Its lower part is held, and the cut bonds there are capped with H or OH. That potential chose which silanols to condense, and annealed the top, and r²SCAN+rVV10 then chose among several forms. Here its cell has 58 O, 29 Si, 12 H, C and S in all, on 1.45 nm², which makes 0.69 of the added species per nm². This is one patch of 1.5 nm² of one glass, whose sites differ from each other and from other patches'. It has strained small rings, and hollows about 5 Å deep. Its two silanols are a vicinal pair, with no hydrogen bond. One top Si is strongly flattened, and may be unusually reactive. The clean face is metastable, as a rearranged form of a slab of 95 atoms lies about 2.4 eV lower in r²SCAN+rVV10.", "definition": "A binding energy is the energy that takes one electron out of that atom's core shell, with the other electrons relaxed and the nuclei held, as in the main line of an X-ray photoelectron spectrum (XPS). It counts from the clean face's vacuum level, with the substrate's own lines held where they are on the clean face, as spectra are aligned in practice. A measured spectrum counts from the sample's Fermi level, and so lies several eV lower, so it's the distances between the lines here, the substrate's included, that compare with one. A shift is this line less the other, so that a positive one is a higher binding energy. Its initial-state part is the change in the depth of the shell's Kohn–Sham level without a hole, and its final-state part is the rest, which is negative where the hole is better screened. Satellites, multiplets and vibrations are left out.", "method": "Plane-wave PAW DFT in VASP 6.6.1, in r²SCAN, HSE06 and PBEsol, all on that one structure, with a cutoff of 450 eV, real-space projectors, Gaussian smearing of 0.05 eV, the Γ point, and the Coulomb kernel cut off across the vacuum. The PAW files are O, Si_GW, H, C and S_GW. Each energy is the difference of two self-consistent total energies, with and without the hole (ΔSCF). The hole is spherical and has no spin, and the rest of the core is frozen. The runs have no spin. The electron leaves the slab. Our own classical correction turns the thin slab, with a hole in every cell, into a thick solid with one hole. It treats the hole as a charge in a layered dielectric (after Komsa and Pasquarello, Phys. Rev. Lett. 110, 095505, 2013), whose permittivity is the slab's own answer to a field in r²SCAN. With a hole the bands' fillings are held, with few or no empty bands, so VASP's warnings of too few bands and of their order are expected. The energy is minimised until a step gains under 3 meV, or for at most 16 steps (twice, if those still gain over 30), in PBEsol from the ground state's orbitals, and then in each other functional from the last one's. That aims at the state which grows out of the ground state, though where the hole pulls an empty level down, electrons can drift into it. Charges are Bader's, from critic2, and count the hole's own. They're only a rough guide to a shift, since a hole makes its atom's basin swell, and the border between two atoms of one element moves easily. So a species' gain of Bader electrons overstates what the hole draws from the slab, most of all where its atom is bonded to the surface. A bond here is a distance within about 0.4 Å of the sum of two covalent radii.", "scale": "The calculation gives only differences, so each functional is made to match one measured line of each element, which no shift depends on: S 2p3/2 at 170.2 eV in H2S gas (as given by Jolly, 1980); C 1s at 290.84 eV in CH4 gas (as given by Wang and Chong, 2025); Si 2p3/2 at 107.1 eV in SiH4 gas (our estimate from the 107.3 eV that Ozaki et al., 2016 give for Si 2p, which we take for the doublet's centre); O 1s at 539.9 eV in H2O gas (as given by Ozaki et al., 2016).", "known_errors": "Our lab check was on OH, water and small molecules on oxides, half of them on TiO₂. r²SCAN missed 14 measured shifts between two lines of one element in one sample by 0.30 eV on average, or 11% of their mean size (HSE06 by 0.31 eV and PBEsol by 0.29 eV), and by 1.1 at most, and had the right sign in 14 of the 14 of 0.2 eV or more. It missed 4 distances between lines of unlike elements by 0.34 eV on average, or 0.16% (HSE06 by 0.26 eV and PBEsol by 0.53 eV), and by 0.5 at most. That met our own marks. It had no case like this one, with such a species on this sort of substrate, so these values' errors may be larger. On the molecules by which we chose the PAW files, r²SCAN's shifts differed on average from those of all-electron PySCF, whose whole core relaxes, by 0.29 eV for S (6%; 6 molecules; 0.05 eV in the final-state part alone), 0.05 eV for C (1%; 10 molecules; 0.03 eV in the final-state part alone), 0.18 eV for Si (7%; 6 molecules; 0.11 eV in the final-state part alone) and 0.03 eV for O (2%; 8 molecules; 0.05 eV in the final-state part alone). In tests on a few insulators and semiconductors, a line moved by 0.03 eV on average and 0.16 at most with the holes twice as far apart, at the same coverage (21 holes, in PBEsol); by 0.03 eV on average and 0.10 at most with a thicker slab (9 holes, in PBEsol); by 0.01 eV on average and 0.08 at most with a finer k-mesh (15 holes, in PBEsol); by 0.03 eV on average and 0.13 at most with a cutoff of 600 eV and exact projectors (9 holes, in r²SCAN). Between our thin slabs of one compound, the distance of the substrate's own lines from each other varies by up to about 0.4 eV (0.7 in SrTiO₃). No shift of a surface species from a free molecule was checked against measurements, and such a one also has the error of the face's vacuum level. The lines are for this coverage, and include the field of the species in the other cells. In three PBEsol tests outside metals, a quarter of the coverage moved a line by 0.14 to 0.37 eV, or 14 to 27% of the species' change to the vacuum level. A line also depends on its structure: bonds 0.02 Å shorter moved one molecule's Hf 4f by 0.22 eV.", "substrate": {"about": "Its own lines are of a hole on one atom near the clean slab's middle, which is only 5 Å under its outermost atoms, moved by their initial-state shifts to the mean of that element's atoms there.", "binding_energy_eV": {"Si 2p3/2": {"r²SCAN": 108.81, "HSE06": 108.85, "PBEsol": 108.57}, "O 1s": {"r²SCAN": 538.17, "HSE06": 538.16, "PBEsol": 538.18}}, "standard_deviation_of_those_atoms'_levels_in_r²SCAN_eV": {"Si": 0.18, "O": 0.16}, "electronic_permittivity_in_the_slab's_middle_in_r²SCAN": 2.3, "change_of_the_vacuum_level_from_the_clean_face's_in_r²SCAN_eV": -0.91}, "lines": [{"line": "S 2p3/2", "atom": "S1", "which_is": "S in MeSH, bonded to H and C, and to Si of the surface", "atoms_like_it_with_itself": 1, "bond_lengths_ang": {"H": [1.34], "C": [1.81], "surface Si": [2.33]}, "height_over_the_clean_face's_outermost_heavy_atom_ang": 0.6, "binding_energy_eV": {"r²SCAN": 171.19, "HSE06": 171.24, "PBEsol": 171.13}, "shifts": [{"from": "free MeSH's S bonded to H and C", "eV": {"r²SCAN": 1.73, "HSE06": 1.77, "PBEsol": 1.62}, "initial-state_part_in_r²SCAN_eV": 2.87, "final-state_part_in_r²SCAN_eV": -1.14}], "in_r²SCAN": {"bader_charge_without_and_with_the_hole_e": [-0.01, -0.09], "species'_gain_of_bader_electrons_with_the_hole": 0.18, "correction_for_the_hole's_images_already_included_eV": 2.35}}, {"line": "C 1s", "atom": "C2", "which_is": "C in MeSH, bonded to 3 H and S", "atoms_like_it_with_itself": 1, "bond_lengths_ang": {"H": [1.09, 1.09, 1.09], "S": [1.81]}, "height_over_the_clean_face's_outermost_heavy_atom_ang": 0.8, "binding_energy_eV": {"r²SCAN": 292.21, "HSE06": 292.25, "PBEsol": 292.13}, "shifts": [{"from": "free MeSH's C bonded to 3 H and S", "eV": {"r²SCAN": 0.61, "HSE06": 0.66, "PBEsol": 0.53}, "initial-state_part_in_r²SCAN_eV": 1.51, "final-state_part_in_r²SCAN_eV": -0.9}], "in_r²SCAN": {"bader_charge_without_and_with_the_hole_e": [-0.12, -1.12], "species'_gain_of_bader_electrons_with_the_hole": 0.13, "correction_for_the_hole's_images_already_included_eV": 2.39}}, {"line": "Si 2p3/2", "atom": "Si3", "which_is": "surface Si bonded to 4 O, and to S of the species", "atoms_like_it_with_itself": 1, "bond_lengths_ang": {"O": [1.69, 1.73, 1.73, 1.73], "species S": [2.33]}, "height_over_the_clean_face's_outermost_heavy_atom_ang": -1.5, "binding_energy_eV": {"r²SCAN": 109.3, "HSE06": 109.4, "PBEsol": 109.04}, "shifts": [{"from": "the substrate's own line", "eV": {"r²SCAN": 0.49, "HSE06": 0.55, "PBEsol": 0.47}, "initial-state_part_in_r²SCAN_eV": 0.9, "final-state_part_in_r²SCAN_eV": -0.41}], "in_r²SCAN": {"bader_charge_without_and_with_the_hole_e": [3.16, 3.06], "correction_for_the_hole's_images_already_included_eV": 2.19}}], "agreement_of_the_functionals": {"shifts_whose_sign_they_agree_on": 3, "shifts_whose_sign_they_disagree_on": 0, "their_mean_span": "0.12 eV, or 13% of the shifts' mean size"}, "clean_face's_top_atoms'_binding_energies_in_r²SCAN_eV": ["Si bonded to 4 O, 1.1 Å deep: 109.34"], "structure": {"about": "In Å, with z along the outward normal. The atoms with lines are numbered, and the rest of the species and the slab's nearest atoms follow.", "cell_ang": [[12.048, 0.0, 0.0], [-0.184, 12.041, 0.0], [0.0, 0.0, 22.0]], "atoms": ["S1 0.00 0.00 0.00", "C2 -0.26 -1.78 0.20", "Si3 -0.82 0.38 -2.15", "H 0.57 -2.28 -0.28", "H -0.26 -2.01 1.27", "H -1.19 -2.07 -0.28", "H -1.08 0.45 0.66", "O 0.16 1.39 -3.09", "O 0.16 -0.97 -2.58", "O -1.51 1.84 -1.51", "O -2.33 -0.44 -2.05", "O 2.07 -4.33 -1.18", "O -2.14 0.87 -4.55", "Si -2.84 2.65 -1.90", "Si 0.26 2.12 -4.51", "Si -3.94 -0.05 -2.22", "Si 1.33 -1.44 -3.63", "O 2.29 -2.63 -3.04", "O -1.97 -1.76 -4.44", "O -4.04 1.50 -1.64", "Si 3.22 -3.58 -2.13", "Si -2.92 -0.52 -4.83", "O -2.81 6.78 -0.96"]}, "run_times": ["the ground state of a slab in VASP, in PBEsol and then r²SCAN and then HSE06, with its answer to a field (101 atoms): 1,133 s on 16 vCPUs (AMD EPYC).", "a core hole of a slab in VASP, in PBEsol and then r²SCAN and then HSE06, 3 runs (101 atoms): 382 to 566 s each on 16 vCPUs (AMD EPYC)."]}